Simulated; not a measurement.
{"formula": "YRh2Sn", "space_group": "I4/mmm", "property": "electric field gradients and quadrupole couplings", "method": {"name": "r²SCAN", "program": "dft", "known_error": "In our tests on 74 crystals, 83 quadrupole couplings of various elements lay typically 10% from the measured ones, and within 25% four times in five, though small ones can be far off."}, "notes": ["The gradients are for atoms at rest. Vzz is the tensor's principal value of largest size.", "Spin–orbit coupling is left out, which can move the gradients at and beside Sn. In our tests it moved some heavy elements' by next to nothing, and Bi's in Bi₂Se₃ by over half."], "caution": "Some of these results are doubtful; see the notes after them.", "values": {"sites": {"Y": {"Vzz_1e21_V_per_m2": -0.55, "asymmetry": 0.0}, "Rh": {"Vzz_1e21_V_per_m2": -0.45, "asymmetry": 0.0, "Vzz_axis": "along c"}, "Sn": {"Vzz_1e21_V_per_m2": -0.79, "asymmetry": 0.0}}}, "structure": {"cell": {"a": 4.498, "c": 7.117}, "sites": [["Y", "2a", 0, 0, 0], ["Rh", "4d", 0, 0.5, 0.25], ["Sn", "2b", 0, 0, 0.5]], "relaxed_in": "r²SCAN", "starting_structure": "a calculated one from the Open Quantum Materials Database"}, "ground_state": {"method": "r²SCAN", "program": "dft", "energy_above_hull_meV_per_atom": 0, "magnetic_order": "none"}, "notes_on_the_results": {"notes": ["By Löwdin's projections, Rh's d orbitals hold 8.48 electrons, and dxy + dx²−y² − (dxz + dyz)/2 − dz² is −0.10, with z along the axis of Vzz. These counts move charge from anions to cations, so they compare only between sites with like neighbours, and to about 0.03 electron. A positive imbalance makes Vzz more positive, but uneven p orbitals, which aren't counted, often outweigh it.", "At Y and Sn, a coarser mesh of k-points may change the gradient by up to a quarter, or by 0.04 × 10²¹ V/m² where it is small."]}, "run_times": {"this_property": ["r²SCAN single point with electric field gradients (4 atoms, 25×25×25 k-mesh): 17 s on 16 vCPUs (AMD EPYC).", "r²SCAN single point with electric field gradients (4 atoms, 5,488 k-points): 28 s on 4 vCPUs (AMD EPYC).", "r²SCAN single point (4 atoms, 15×15×15 k-mesh): 24 s on 4 vCPUs (AMD EPYC).", "Together these used 8.0 vCPU-minutes."]}}